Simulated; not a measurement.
{"formula": "Cu2MgSiS4", "space_group": "Pmn2_1", "property": "point defect", "of": {"defect": "Mg on Cu's site"}, "method": {"name": "r²SCAN supercell at one k-point, searched from several starting structures in PBEsol, corrected for its size, and set against HSE06's band edges", "program": "VASP 6.6.1, with our DFT code for the band edges and the permittivity, and pydefect 0.10.1 for the correction", "known_error": "This sort of defect wasn't checked systematically, but donors' levels deeper than 0.1 eV were 0.4 eV from measured ones on average, and anion vacancies' 0.6 eV; formation energies were 0.5 eV off for Schottky and Frenkel pairs, nearly all in halides, and a like calculation of neutral oxygen vacancies was 0.8 eV off."}, "notes": ["Charges from +1 to −1 were calculated, in a supercell of 64 atoms whose images lie 11.7 Å apart. There, at one mean-value k-point, away from Γ, VASP relaxed nine defect structures with PBEsol, and then, with r²SCAN, the best at each charge that the defect held. A relaxation stops, often at its first step in the second functional, once it is predicted to gain under 4 meV more in the first or 8 meV in the second, and that gain is counted. One that runs out of steps may have up to 50 meV left. The size correction (after Kumagai and Oba) uses a static permittivity of 7.8 to 8.3 by axis.", "The remaining notes are on the crystal's structure and ground state.", "r²SCAN puts Cu's and Ag's filled d levels too high, so such a compound's gap is typically 0.6 to 1.1 eV too narrow, and can close."], "caution": "Some of these results are doubtful; see the notes after them.", "values": {"host_band_gap_eV": 3.06, "stable_charges": [1, 0], "further_charges_may_be_stable": true, "transition_levels": [{"charges": "+1/0", "above_valence_band_eV": null, "below_conduction_band_eV": null}], "formation_energy_with_fermi_level_at_valence_band_top_eV": {"+1": -0.21, "0": null, "-1": 5.46}, "formation_energy_with_fermi_level_in_mid_gap_eV": 1.33, "growth_for_these_energies": {"favours_the_defect": "most", "chemical_potentials_from_elements_at_0_K_eV": {"Mg": -2.5, "Cu": 0.0}, "in_equilibrium_with": ["elemental Cu", "solid Mg₂SiS₄ from the Materials Project"]}, "unpaired_electrons": {"+1": 0, "0": 1}}, "structure": {"cell": {"a": 7.543, "b": 6.406, "c": 6.17}, "sites": [["Cu", "4b", 0.2479, 0.1766, 0], ["Mg", "2a", 0, 0.3439, 0.4897], ["Si", "2a", 0, 0.678, 0.9919], ["S", "2a", 0, 0.3587, 0.889], ["S", "2a", 0, 0.6953, 0.3389], ["S", "4b", 0.2284, 0.8379, 0.8691]], "relaxed_in": "r²SCAN", "starting_structure": "a measured one from the Crystallography Open Database"}, "ground_state": {"method": "r²SCAN", "program": "our DFT code", "energy_above_hull_meV_per_atom": 2, "magnetic_order": "none"}, "notes_on_the_results": {"notes": ["Aligned by the mean electrostatic potential, HSE06's valence-band top lies 0.77 eV below r²SCAN's, and its conduction-band bottom 0.07 eV above r²SCAN's, whose gap is 2.22 eV with the supercell's settings. Unless it is said below, a deep level stays put while those edges move, so its depth changes by that edge's shift.", "It isn't known whether the defect can turn negative.", "At a charge of +1, it has 4 S at 2.40 to 2.43 Å, where Cu had 4 S at 2.29 to 2.32 Å. At a charge of 0 the defect has the localised electron. 31% of its orbital is on one Si, with 37% in all on three S nearby. The Si's 4 bonds to S, of 2.13 to 2.17 Å, lengthen by between 0.07 and 0.19 Å.", "At a charge of −1 it or the atoms near it can rearrange, but the best such structure that was found misses being stable by 0.03 eV where it comes nearest: it has 4 S at 2.30 to 2.44 Å, where Cu had 4 S at 2.29 to 2.32 Å.", "These energies put the crystal 2 meV per atom above its competing phases of other formulas, which is within the functional's error, so it is taken as level with them, which narrows the chemical potentials' range or fixes them.", "The following capture's numbers are only for information, and aren't settled, since the energy of one of its two charges isn't. At a charge of 0 the defect can capture a hole from the valence-band top, which frees 2.57 eV. The atoms then move, by 2.5 amu^½ Å in mass-weighted distance, and give 0.66 eV to phonons, so the emission peaks at 1.92 eV. Of that relaxation, 0.07 eV is the correction for the cell's size, mostly for the ions' polarisation beyond it. The motion and its forces are only those within the cell. By the forces that set off that motion, the phonons' mean energy is 38 meV, and so the Huang–Rhys factor is 17. That makes the band 0.37 eV wide at half its height in the cold, and 0.47 eV at 300 K. The two states' parabolas cross 1.4 eV up, which is the classical barrier to capture without light. Any error in HSE06's gap passes into these energies.", "At a charge of 0 the electron is loosely trapped. In our tests such ones came out up to 1.1 eV deeper than in HSE06, so that charge's energy and levels aren't settled.", "These numbers aren't settled, and are only for information. With the Fermi level at the valence-band top, the formation energy came out at 2.37 eV at a charge of 0. A localised carrier's energy is from an orbital of the distorted cell without it, and moves with its band edge from r²SCAN to HSE06. Counted from the valence-band top, the runs put the level (+1/0) at 2.57 eV.", "With the Fermi level less than 0.21 eV above the valence-band top its energy is below zero, so it would form until it had pushed the Fermi level back.", "Only the nearest neighbours are listed, so longer bonds may be left out. HSE06 often makes so wide a gap too narrow, by a few tenths of an eV or, in the widest, by over 2 eV, so levels may lie further from one edge or both than is given, and one just inside the true gap may be missed. The edges' error also passes into the formation energies of charged states, and of those with a shallow or localised carrier."]}, "run_times": {"this_property": ["Our DFT code, r²SCAN single point (16 atoms, 36 k-points): 9 s on 4 vCPUs (AMD EPYC).", "Our DFT code, HSE06 single point with band energies (16 atoms, 36 k-points, bands at 3 k-points): 84 s on 16 vCPUs (AMD EPYC).", "Our DFT code, r²SCAN single point with band energies (16 atoms, 64 k-points, bands at 4 k-points): 11 s on 4 vCPUs (AMD EPYC).", "Our DFT code, r²SCAN DFPT Γ-point phonons, permittivity and Born charges with their ground state (16 atoms, 54 k-points, further k-points of its own for the field's response): 63 s on 16 vCPUs (AMD EPYC).", "pydefect, finite-size charge corrections, 16 runs: 1 to 4 s each on 4 vCPUs (AMD EPYC), summing to 37 s.", "Its runs, timed or not, include those on the perfect crystal, and any on an element, but not those behind its hull of competing phases."]}}